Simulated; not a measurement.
{"formula": "Rh2PtGa2", "space_group": "P-3m1", "property": "plasma frequency and Fermi velocity", "method": {"name": "r²SCAN", "program": "The DFT code and BoltzTraP2 26.3.1", "known_error": "In our tests on 28 metals, its plasma frequencies missed the measured ones by 13% in the median and were mostly too high, most of all in the magnets Fe and FeSn, at 1.7 and 2.6 times the measured."}, "notes": ["BoltzTraP2 interpolated the bands from 306 irreducible k-points. The sums over the Fermi surface are at 300 K, without spin–orbit coupling. The plasma frequency is Drude's, unscreened. All electrons are taken to have one mean free path λ, which isn't calculated. Correlations that make electrons heavier are left out."], "structure": {"cell": {"a": 4.142, "c": 5.13}, "sites": [["Rh", "2d", "1/3", "2/3", 0.3247], ["Pt", "1a", 0, 0, 0], ["Ga", "2d", "1/3", "2/3", 0.8033]], "relaxed_in": "r²SCAN", "starting_structure": "a calculated one from the Alexandria database"}, "values": {"plasma_frequency_eV": 6.2, "rms_fermi_velocity_1e5_m_per_s": 7.31, "resistivity_times_mean_free_path_1e-16_ohm_m2": 9.66, "lowest_plasma_frequency_eV": 5.71, "highest_plasma_frequency_eV": 6.43, "resistivity_times_mean_free_path_along_best_axis_1e-16_ohm_m2": 8.99, "resistivity_times_mean_free_path_along_worst_axis_1e-16_ohm_m2": 11.4}, "ground_state": {"method": "r²SCAN", "program": "dft", "energy_above_hull_meV_per_atom": 83, "magnetic_order": "none"}, "notes_on_the_results": {"notes": ["The plasma frequency is 6.43 eV in the ab plane and 5.71 along c, with a root mean square of 6.20. On their own k-mesh, these sums have 0.42 states per eV and atom at the Fermi level.", "The resistivity times λ is 8.99 × 10⁻¹⁶ Ω m² in the ab plane and 11.4 along c, with a harmonic mean of 9.66."]}, "run_times": {"this_property": ["r²SCAN single point with band energies, 3 runs (5 atoms, 800 k-points): from 13 s (bands at 101 k-points) to 25 s (bands at 320 k-points) on 4 vCPUs (Intel Xeon), summing to 57 s.", "BoltzTraP2, band interpolation and Boltzmann transport, 2 runs (5 atoms): 13 s (3 bands, 306 irreducible k-points) and 16 s (4 bands, 101 irreducible k-points) on 4 vCPUs (AMD EPYC).", "Together these used 5.7 vCPU-minutes."]}}